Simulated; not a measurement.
{"formula": "MnPdGe", "space_group": "P-62m", "property": "optical response and colour of a metal", "method": {"name": "r²SCAN", "program": "dft", "known_error": "In our tests on 21 metals, its reflectance near 633 nm missed the measured one by 4 percentage points in the median, but by 19 to 28 in copper, TiN and AuAl₂, and in an earlier test by 38 in VN."}, "notes": ["The spectrum is that of independent particles, without local fields or spin–orbit coupling. The free electrons' damping isn't calculated, but taken as 0.1 eV. The transitions between bands are smeared by 0.1 eV, and their lifetimes, which would smooth peaks and dips, are left out.", "A reflectance is a flat surface's at normal incidence, and the colour is that of its mirror reflection in daylight. They and ε are means over polarisations. The film is free-standing and has that mean ε, and the sunlight is AM1.5G. The sphere is far smaller than the wavelength, and a value for a range is a mean over photon energy.", "These are the figures of the magnetic order that is given, and can change much with that order. The plasma energy and colour can be far off if the moments are false.", "The lowest plasmon is taken as the first energy at which ε₁ rises through zero with an ε₂ under 2, or under 5 if that zero is sharp. The strongest peak of energy loss can lie far higher. Over 8 eV ε₁ often grazes zero, so the plasmon can be many eV wide, and another zero could have counted. Its energy hasn't been tested against measurement.", "The remaining notes are on the crystal's structure and ground state.", "r²SCAN can give a metal moments that are too large, or that the real one lacks, and can choose the wrong order.", "r²SCAN's large moments on Mn made several metals' volumes over 5% too large in our tests."], "structure": {"cell": {"a": 6.617, "c": 3.653}, "sites": [["Mn", "3f", 0.4112, 0, 0], ["Pd", "3g", 0.7395, 0, 0.5], ["Ge", "1a", 0, 0, 0], ["Ge", "2d", "1/3", "2/3", 0.5]], "relaxed_in": "r²SCAN", "starting_structure": "a measured one from the Crystallography Open Database"}, "values": {"unscreened_plasma_energy_of_free_electrons_eV": 4.13, "least_unscreened_plasma_energy_over_polarisations_eV": 3.77, "polarisation_of_plasmon_and_onset": "along c", "lowest_plasmon_eV": 16.24, "interband_onset_eV": null, "reflectance_percent": {"450 nm": 48, "550 nm": 50, "633 nm": 54, "650 nm": 55}, "permittivity_at_633_nm": {"ε1": -0.53, "ε2": 18}, "interband_ε2": {"0.5 eV": 38, "0.75 eV": 28, "1 eV": 29, "1.25 eV": 25, "1.5 eV": 21, "2 eV": 17, "3 eV": 13, "5 eV": 8.1}, "plasmonic_quality_−ε1/ε2_at_633_nm": 0.03, "colour_CIELAB": {"L*": 76, "a*": 2, "b*": 2, "C*": 3}, "sunlight_absorbed_by_an_opaque_piece_percent": 44, "daylight_through_a_10_nm_film_percent": 26, "width_of_hyperbolic_range_eV": 0.0, "absorption_of_a_small_sphere_in_water_um2_per_um3": {"400 to 700 nm": 16, "700 to 1350 nm": 5.6}, "mean_interband_ε2_from_800_to_2500_nm": 27}, "ground_state": {"method": "r²SCAN", "program": "dft", "energy_above_hull_meV_per_atom": 0, "magnetic_order": "ferromagnetic"}, "notes_on_the_results": {"notes": ["The free electrons' plasma energy is 4.13 eV (3.8 across c and 4.8 along c). The plasmon is given for light polarised along c, where the crystal conducts best. That polarisation's ε₁ first rises through zero at 2.45 eV, but with an ε₂ of 9.3 that is too damped to count as a plasmon. The lowest zero that is sharp, or has little loss, is the plasmon at 16.24 eV.", "For light polarised along c, the ε₂ of the transitions between bands is already over 1 at 0.3 eV, the lowest energy that is looked at, so no onset is given. A clear window, in which it stays under 1 just above the plasmon, is looked for only where the plasmon lies under 5 eV.", "At 633 nm, by axis, ε is 2.0 + 20i across c and −5.5 + 15i along c. Depending on the polarisation, it reflects 52% across c and 58% along c, a contrast of 5 points by the unrounded values.", "The absorption of a small sphere of it in water has no strong, clear peak between 0.5 and 5 eV, but rises to 58 μm² per μm³ by 5 eV. The sphere's plasmon needs ε₁ near −3.5 and a small ε₂.", "From 2.49 eV to 4.38 eV, ε₁ is negative for one polarisation and positive for another, and that is the widest of several such stretches. But to count as hyperbolic it has to be larger in size than ε₂ in both, and no such range is 0.05 eV wide. Within that stretch it comes nearest at 2.98 eV, where ε is −2.0 + 14i across c and 1.5 + 11i along c."]}, "run_times": {"this_property": ["r²SCAN single point with independent-particle optics (9 atoms, 1,024 k-points, 73 empty bands, spin-polarised): 21 min on 16 vCPUs (AMD EPYC)."]}}